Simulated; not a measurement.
{"material": "amorphous SiO₂/largely crystalline HfO₂ with an oxide layer of 75% Ge and 25% Dy", "family": "dipole layers between amorphous silica and largely crystalline hafnia", "design": {"dopant": "Dy", "codopant": "Ge", "share": 75}, "added_cations_1e14_per_cm2": {"Dy": 1.81, "Ge": 5.44}, "method": "Learned potentials made this structure. NEP89 quenched the two films, and PET-MAD relaxed them, and then, with every mass set to 25 u, melted the middle of the stack at 5000 K, held it at 3200 K for 4.5 ps, cooled it to 1400 K in 9 ps and then to 100 K, and relaxed it. r²SCAN in our DFT code at 500 eV (PAW, Γ point, dipole correction) then relaxed it for up to 12 steps, towards 0.12 eV/Å. Atoms tagged 0 stayed where the potentials put them, and those tagged 2 moved as one body. The undoped stacks' and crystalline oxides' values were calculated beforehand in our DFT code, with the same PAW files. A threshold shift is the vacuum step of a blank, which is the same stack with a layer of HfO₂, less this stack's. The learned potential is poor for open 4f shells, so it melted Y in place of Dy, and only the DFT relaxation tells the two apart. There Dy is trivalent, with its 4f electrons held in the core, so their levels are left out of the gap.", "check_against_measurements": "This method missed its check: for six elements, differences between mean shifts were 0.32 V off, where 0.25 was allowed and predicting no change gives 0.44. That supports a large change's direction, and not its size. The other quantities are unchecked. Measured with Dy alone, in other stacks: about −0.25 V from a 1 nm cap, of which an unknown share reached the interface (Van Elshocht et al., Journal of Vacuum Science and Technology B 27, 209, 2009). No measured shift was compared for Ge.", "limits": "There is no silicon channel, gate metal or fixed charge, and the layer was put at the interface by hand. The potentials have no explicit long-range electrostatics. PET-MAD's energies favour large dipoles more than r²SCAN's do, so it probably exaggerates differences between layers. The slab's free faces can set its gap. The melt's height is fixed by an assumed volume for each oxide, which the added thickness mostly repeats.", "note": "This is one small glass. Its step scatters from glass to glass by 0.6 to 1.2 V, depending on the layer, so only the mean of many is a prediction. A state's shares are as our DFT code divides it among the atoms, and another division would give other shares.", "caution": "Some of these results are doubtful; see the notes after them.", "zero_of_the_shifts": "The blank only adds HfO₂ to HfO₂, which should shift nothing, yet its vacuum step lies 0.26 ± 0.05 V from that of the stack with no layer, for an unknown cause. So the zero of these shifts is unsure by about that much, and those from the blank were mostly more negative than the measured ones. This layer's mean shift is negative from the blank and positive from the stack with no layer, so the calculation doesn't show which way it moves a threshold.", "threshold_shift_of_all_cells_V": {"mean": -0.14, "standard_error": 0.072, "cells": 127, "mean_from_the_stack_with_no_layer": 0.128}, "r2SCAN": {"vacuum_step_hafnia_less_silica_eV": -1.768, "slab_gap_eV": 4.054, "highest_filled_state_shares": {"O": 0.95, "Si": 0.03, "Hf": 0.0, "Ge": 0.0, "Dy": 0.02}, "lowest_empty_state_shares": {"O": 0.52, "Si": 0.01, "Hf": 0.31, "Ge": 0.15, "Dy": 0.01}, "threshold_shift_V": 0.306, "largest_force_left_eV_per_angstrom": 0.094, "dopants": {"Dy": {"effective_coordination_number": 4.28, "oxygen_bond_angstrom": 2.206, "share_of_its_oxygens_on_Si": 0.55, "share_of_its_oxygens_on_Hf": 0.55}, "Ge": {"effective_coordination_number": 3.97, "oxygen_bond_angstrom": 1.754, "share_of_its_oxygens_on_Si": 0.35, "share_of_its_oxygens_on_Hf": 0.7}}, "Si_O_Si_bridges": 41, "oxygens_on_one_Si": 14, "O_O_bonds": 0}, "structure_from_the_learned_potentials": {"cell_angstrom": [10.5, 10.5, 29.0], "elements": "O Si O O O O O O O O O O O Si Si Si O O Si Si O O O O Si Si O Si Si O Si O Si O O O O Si O Si Si O O O Si O O O O O Si O O O O O O O Si O Si O Si O O Si Si Si Si O O O Hf O O Hf Hf O O O O O O O O O O O O Hf O O O Hf O Hf O O O O O O Hf O Hf O O Hf Hf Hf O O Hf O O O Hf Hf O O O O Hf O Hf Hf O Hf O Hf O Hf O O Hf Hf O O O Hf O O O Hf O O O Ge O O O O O Dy Ge Ge O Ge O O Ge O Ge Dy O O O", "tags": "01100111000100001100110111110001100100111000001010010110000111100011001111121122222111212221111211212221112211212222112211212122112221122211121211111111111111111111111", "positions_angstrom": [[9.02, 7.674, 6.114], [9.303, 8.685, 12.043], [3.667, 7.236, 10.42], [6.569, 7.898, 8.724], [5.704, 0.952, 7.765], [1.748, 6.533, 13.441], [8.606, 7.959, 13.345], [2.697, 1.91, 9.476], [7.184, 9.766, 6.176], [5.627, 4.313, 5.548], [6.888, 3.154, 7.432], [10.289, 2.753, 12.335], [9.786, 10.264, 6.073], [10.114, 6.482, 6.452], [3.222, 9.884, 6.394], [6.782, 3.162, 5.804], [0.229, 7.96, 11.85], [3.704, 5.812, 18.775], [4.653, 4.762, 6.813], [9.652, 3.538, 6.088], [5.884, 6.063, 10.529], [1.449, 5.981, 10.737], [3.261, 10.345, 7.946], [5.244, 2.723, 9.793], [8.289, 6.939, 14.525], [2.667, 6.164, 9.719], [1.954, 10.086, 10.414], [0.805, 6.491, 12.107], [9.175, 4.836, 8.71], [6.327, 1.685, 5.314], [5.993, 0.391, 6.242], [6.674, 10.166, 9.891], [2.776, 10.277, 11.843], [0.166, 2.249, 5.947], [3.303, 5.57, 6.389], [10.17, 5.425, 12.437], [5.41, 5.811, 7.779], [2.508, 6.942, 6.806], [5.67, 8.483, 11.618], [5.759, 10.051, 11.226], [7.642, 8.948, 9.387], [2.224, 7.022, 8.398], [3.272, 8.268, 6.313], [9.987, 6.098, 8.044], [8.67, 9.215, 6.604], [1.891, 0.118, 5.772], [8.43, 8.404, 10.695], [4.352, 3.371, 7.65], [6.6, 0.334, 12.339], [10.084, 5.055, 5.642], [0.534, 0.724, 6.476], [9.556, 4.246, 10.189], [1.067, 7.062, 6.094], [4.27, 0.176, 11.284], [9.416, 5.891, 14.986], [8.748, 9.251, 8.226], [8.274, 3.358, 5.232], [9.363, 3.619, 7.671], [5.638, 2.512, 8.238], [3.497, 3.29, 11.682], [6.59, 0.84, 13.833], [4.458, 6.528, 12.843], [9.561, 4.068, 11.805], [4.597, 10.316, 5.674], [0.81, 0.624, 8.105], [6.348, 6.304, 8.979], [3.62, 3.133, 10.093], [4.95, 7.065, 11.381], [2.168, 0.381, 8.995], [7.698, 5.417, 8.974], [3.644, 7.518, 15.344], [3.236, 4.66, 9.494], [0.436, 4.802, 15.844], [6.537, 10.046, 14.838], [7.194, 8.424, 19.994], [1.977, 0.712, 23.335], [1.99, 9.853, 19.536], [7.172, 5.793, 19.178], [3.726, 7.111, 23.767], [3.726, 9.918, 23.708], [7.225, 9.92, 23.715], [7.228, 1.861, 23.766], [3.727, 4.668, 23.713], [7.422, 9.534, 17.716], [7.078, 3.471, 20.154], [3.724, 3.615, 20.139], [8.967, 4.715, 21.759], [4.521, 4.3, 15.157], [8.976, 7.436, 21.951], [8.976, 0.714, 23.337], [5.475, 9.963, 21.754], [7.978, 1.696, 13.997], [9.692, 5.278, 17.813], [5.577, 9.742, 19.578], [0.265, 9.006, 20.15], [1.977, 5.962, 23.34], [0.997, 6.324, 19.569], [2.945, 8.942, 12.776], [8.966, 9.963, 21.753], [2.277, 8.663, 17.98], [7.225, 4.67, 23.721], [5.476, 4.714, 21.758], [5.478, 0.713, 23.339], [8.706, 2.876, 18.314], [5.32, 4.771, 19.538], [3.736, 9.094, 20.176], [3.726, 1.859, 23.765], [0.228, 3.299, 22.239], [6.843, 1.948, 18.777], [1.979, 4.569, 19.577], [1.974, 4.71, 21.757], [1.636, 3.943, 14.674], [3.729, 8.548, 22.236], [1.978, 2.184, 21.948], [5.477, 7.436, 21.954], [1.974, 9.959, 21.752], [3.527, 7.313, 17.341], [8.902, 4.426, 19.517], [0.224, 9.918, 23.705], [0.228, 7.111, 23.765], [5.169, 0.855, 18.567], [3.519, 1.971, 16.223], [0.227, 8.548, 22.235], [9.829, 0.44, 18.421], [7.227, 3.304, 22.242], [8.92, 9.634, 19.547], [7.228, 7.112, 23.768], [3.728, 3.299, 22.239], [0.215, 3.662, 20.113], [9.419, 1.576, 16.88], [0.228, 1.859, 23.764], [8.975, 5.965, 23.342], [5.479, 2.186, 21.953], [7.357, 0.485, 19.968], [7.096, 7.4, 17.96], [5.478, 5.964, 23.343], [8.977, 2.187, 21.951], [0.226, 4.669, 23.71], [5.21, 8.226, 18.158], [5.401, 2.596, 16.171], [1.315, 6.478, 16.806], [1.977, 7.433, 21.95], [5.778, 6.246, 16.782], [7.226, 8.553, 22.239], [6.845, 6.274, 14.128], [0.821, 1.509, 16.207], [7.914, 7.842, 15.897], [5.857, 5.413, 15.26], [9.559, 10.205, 12.396], [2.144, 0.89, 12.87], [8.093, 4.086, 12.646], [9.249, 10.463, 15.613], [5.35, 1.807, 14.234], [3.211, 2.837, 13.666], [3.202, 7.461, 13.67], [0.146, 6.781, 18.132], [9.272, 7.86, 18.31], [7.768, 9.651, 15.99], [1.661, 3.746, 17.648], [7.165, 1.589, 16.741], [8.191, 3.439, 14.256], [9.554, 3.201, 15.366], [2.115, 2.055, 17.252], [10.463, 1.096, 13.609], [6.967, 3.96, 15.422], [5.568, 3.523, 17.989], [2.185, 1.146, 18.731]]}, "structure_after_r2SCAN": {"cell_angstrom": [10.5, 10.5, 29.0], "elements": "O Si O O O O O O O O O O O Si Si Si O O Si Si O O O O Si Si O Si Si O Si O Si O O O O Si O Si Si O O O Si O O O O O Si O O O O O O O Si O Si O Si O O Si Si Si Si O O O Hf O O Hf Hf O O O O O O O O O O O O Hf O O O Hf O Hf O O O O O O Hf O Hf O O Hf Hf Hf O O Hf O O O Hf Hf O O O O Hf O Hf Hf O Hf O Hf O Hf O O Hf Hf O O O Hf O O O Hf O O O Ge O O O O O Dy Ge Ge O Ge O O Ge O Ge Dy O O O", "tags": "01100111000100001100110111110001100100111000001010010110000111100011001111121122222111212221111211212221112211212222112211212122112221122211121211111111111111111111111", "positions_angstrom": [[9.02, 7.674, 6.114], [9.337, 8.754, 11.968], [3.654, 7.25, 10.409], [6.569, 7.898, 8.724], [5.704, 0.952, 7.765], [1.668, 6.588, 13.403], [8.652, 8.043, 13.279], [2.7, 1.912, 9.453], [7.184, 9.766, 6.176], [5.627, 4.313, 5.548], [6.888, 3.154, 7.432], [10.315, 2.837, 12.342], [9.786, 10.264, 6.073], [10.114, 6.482, 6.452], [3.222, 9.884, 6.394], [6.782, 3.162, 5.804], [0.234, 7.99, 11.706], [3.632, 5.821, 18.568], [4.653, 4.762, 6.813], [9.652, 3.538, 6.088], [5.877, 6.071, 10.527], [1.472, 5.933, 10.736], [3.261, 10.345, 7.946], [5.247, 2.735, 9.788], [8.26, 6.966, 14.377], [2.672, 6.164, 9.704], [1.938, 10.086, 10.399], [0.767, 6.524, 12.036], [9.175, 4.836, 8.71], [6.327, 1.685, 5.314], [5.993, 0.391, 6.242], [6.628, 10.171, 9.805], [2.77, 10.302, 11.804], [0.166, 2.249, 5.947], [3.303, 5.57, 6.389], [10.088, 5.507, 12.361], [5.41, 5.811, 7.779], [2.508, 6.942, 6.806], [5.647, 8.509, 11.601], [5.744, 10.063, 11.154], [7.625, 8.965, 9.359], [2.224, 7.022, 8.398], [3.272, 8.268, 6.313], [9.987, 6.098, 8.044], [8.67, 9.215, 6.604], [1.891, 0.118, 5.772], [8.394, 8.461, 10.684], [4.352, 3.371, 7.65], [6.638, 0.382, 12.196], [10.084, 5.055, 5.642], [0.534, 0.724, 6.476], [9.588, 4.231, 10.154], [1.067, 7.062, 6.094], [4.261, 0.193, 11.248], [9.352, 5.903, 14.863], [8.748, 9.251, 8.226], [8.274, 3.358, 5.232], [9.363, 3.619, 7.671], [5.638, 2.512, 8.238], [3.469, 3.358, 11.602], [6.601, 0.88, 13.688], [4.416, 6.534, 12.805], [9.553, 4.103, 11.76], [4.597, 10.316, 5.674], [0.81, 0.624, 8.105], [6.348, 6.304, 8.979], [3.618, 3.154, 10.03], [4.943, 7.083, 11.359], [2.168, 0.381, 8.995], [7.698, 5.417, 8.974], [3.616, 7.563, 15.24], [3.243, 4.678, 9.424], [0.429, 4.842, 15.663], [6.508, 10.071, 14.67], [7.123, 8.455, 19.79], [1.911, 0.734, 23.106], [1.901, 9.908, 19.32], [7.116, 5.818, 18.997], [3.66, 7.133, 23.538], [3.66, 9.94, 23.478], [7.158, 9.942, 23.486], [7.162, 1.883, 23.536], [3.66, 4.69, 23.484], [7.366, 9.562, 17.544], [7.012, 3.5, 19.944], [3.664, 3.635, 19.914], [8.9, 4.737, 21.53], [4.499, 4.324, 14.994], [8.909, 7.458, 21.722], [8.909, 0.736, 23.108], [5.409, 9.985, 21.525], [7.993, 1.716, 13.892], [9.631, 5.31, 17.626], [5.512, 9.782, 19.343], [0.2, 9.007, 19.936], [1.91, 5.985, 23.11], [0.938, 6.333, 19.37], [2.913, 8.982, 12.747], [8.899, 9.986, 21.524], [2.181, 8.715, 17.783], [7.158, 4.692, 23.492], [5.409, 4.736, 21.529], [5.411, 0.735, 23.11], [8.666, 2.883, 18.138], [5.263, 4.799, 19.321], [3.659, 9.15, 19.939], [3.66, 1.881, 23.536], [0.161, 3.321, 22.01], [6.804, 1.975, 18.586], [1.919, 4.574, 19.355], [1.908, 4.732, 21.528], [1.603, 3.943, 14.511], [3.662, 8.57, 22.007], [1.911, 2.206, 21.719], [5.41, 7.458, 21.725], [1.908, 9.981, 21.523], [3.452, 7.367, 17.205], [8.847, 4.45, 19.304], [0.158, 9.94, 23.476], [0.161, 7.133, 23.536], [5.131, 0.885, 18.3], [3.472, 2.003, 15.994], [0.161, 8.57, 22.006], [9.827, 0.474, 18.274], [7.16, 3.326, 22.013], [8.86, 9.66, 19.342], [7.162, 7.134, 23.539], [3.661, 3.322, 22.01], [0.156, 3.676, 19.896], [9.383, 1.583, 16.717], [0.162, 1.881, 23.535], [8.909, 5.987, 23.113], [5.412, 2.208, 21.724], [7.29, 0.513, 19.77], [7.047, 7.408, 17.775], [5.411, 5.986, 23.114], [8.91, 2.21, 21.722], [0.159, 4.691, 23.481], [5.154, 8.241, 17.97], [5.37, 2.604, 16.009], [1.272, 6.521, 16.63], [1.91, 7.455, 21.721], [5.772, 6.242, 16.604], [7.16, 8.575, 22.01], [6.828, 6.307, 13.936], [0.783, 1.46, 15.992], [7.857, 7.859, 15.742], [5.836, 5.436, 15.066], [9.642, 10.264, 12.309], [2.156, 0.933, 12.811], [8.066, 4.088, 12.535], [9.223, 10.447, 15.487], [5.358, 1.842, 14.07], [3.211, 2.864, 13.564], [3.15, 7.483, 13.586], [0.086, 6.809, 17.94], [9.215, 7.888, 18.112], [7.725, 9.661, 15.822], [1.567, 3.748, 17.417], [7.15, 1.602, 16.556], [8.192, 3.459, 14.145], [9.541, 3.233, 15.274], [2.068, 2.066, 17.015], [10.516, 1.148, 13.563], [6.939, 3.984, 15.267], [5.524, 3.544, 17.798], [2.164, 1.192, 18.508]]}, "notes_on_the_results": {"known_limit": "Where our DFT code holds a lanthanide's 4f shell in the core, it uses pslibrary's PAW files with an added f projector. That projector was set by agreement with VASP, so a repeat in VASP isn't wholly independent. "}, "run_times": ["melt and quench of 2 cells with the learned potential PET-MAD, 64 runs (167 atoms): 2,056 to 4,812 s each on 4 vCPUs (AMD EPYC, Intel Xeon).", "r²SCAN relaxation in our DFT code, 127 runs (167 atoms): 103 to 2,742 s each on 16 vCPUs (AMD EPYC, Intel Xeon).", "HSE06 single point in our DFT code, 4 runs (167 atoms): 572 to 2,752 s each on 16 vCPUs (AMD EPYC, Intel Xeon)."]}